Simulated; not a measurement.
{"formula": "MgPt5Ag2", "space_group": "I4/mmm", "property": "plasma frequency and Fermi velocity", "method": {"name": "r²SCAN", "program": "The DFT code and BoltzTraP2 26.3.1", "known_error": "In our tests on 28 metals, its plasma frequencies missed the measured ones by 13% in the median and were mostly too high, most of all in the magnets Fe and FeSn, at 1.7 and 2.6 times the measured."}, "notes": ["BoltzTraP2 interpolated the bands from 2669 irreducible k-points. The sums over the Fermi surface are at 300 K, without spin–orbit coupling. The plasma frequency is Drude's, unscreened. All electrons are taken to have one mean free path λ, which isn't calculated. Correlations that make electrons heavier are left out."], "values": {"plasma_frequency_eV": 4.44, "rms_fermi_velocity_1e5_m_per_s": 3.77, "resistivity_times_mean_free_path_1e-16_ohm_m2": 12.6, "lowest_plasma_frequency_eV": 3.32, "highest_plasma_frequency_eV": 4.91, "resistivity_times_mean_free_path_along_best_axis_1e-16_ohm_m2": 9.75, "resistivity_times_mean_free_path_along_worst_axis_1e-16_ohm_m2": 29.8}, "structure": {"cell": {"a": 3.961, "c": 15.988}, "sites": [["Mg", "2a", 0, 0, 0], ["Pt", "2b", 0, 0, 0.5], ["Pt", "8g", 0, 0.5, 0.1192], ["Ag", "4e", 0, 0, 0.2507]], "relaxed_in": "r²SCAN", "starting_structure": "a calculated one from the Alexandria database"}, "ground_state": {"method": "r²SCAN", "program": "dft", "energy_above_hull_meV_per_atom": 50, "magnetic_order": "none"}, "notes_on_the_results": {"notes": ["The plasma frequency is 4.91 eV in the ab plane and 3.32 along c, with a root mean square of 4.44. On their own k-mesh, these sums have 0.83 states per eV and atom at the Fermi level.", "The resistivity times λ is 9.75 × 10⁻¹⁶ Ω m² in the ab plane and 29.8 along c, with a harmonic mean of 12.6."]}, "run_times": {"this_property": ["r²SCAN single point with band energies, 2 runs (8 atoms, 400 k-points): 13 s (bands at 65 k-points) and 18 s (bands at 161 k-points) on 4 vCPUs (AMD EPYC).", "r²SCAN single point with band energies, 9 runs (8 atoms, 400 k-points): from 12 s (bands at 320 k-points) to 18 s (bands at 890 k-points) on 16 vCPUs (AMD EPYC), summing to 2.2 min.", "BoltzTraP2, band interpolation and Boltzmann transport, 5 runs (8 atoms, 7 bands): from 7 s (65 irreducible k-points) to 51 s (2,669 irreducible k-points) on 4 vCPUs (AMD EPYC), summing to 96 s.", "Together these used 44 vCPU-minutes."]}}